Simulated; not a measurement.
{"formula": "MgZr4Rh", "space_group": "P4/mmm", "property": "electric field gradients and quadrupole couplings", "method": {"name": "r²SCAN", "program": "dft", "known_error": "In our tests on 74 crystals, 83 quadrupole couplings of various elements lay typically 10% from the measured ones, and within 25% four times in five, though small ones can be far off."}, "notes": ["The gradients are for atoms at rest. Vzz is the tensor's principal value of largest size. A coupling is the size of eQVzz/h, for the isotope's tabulated quadrupole moment Q (Stone, IAEA, INDC(NDS)-0833, 2021). A site's number counts its element's sites in the structure's order."], "caution": "Some of these results are doubtful; see the notes after them.", "values": {"sites": {"Mg": {"Vzz_1e21_V_per_m2": -0.39, "asymmetry": 0.0, "Vzz_axis": "along c", "isotope": "25Mg", "quadrupole_coupling_size_MHz": 1.88, "highest_NQR_line_MHz": 0.564}, "Zr1": {"Vzz_1e21_V_per_m2": 0.71, "asymmetry": 0.0, "isotope": "91Zr", "quadrupole_coupling_size_MHz": 3.04, "highest_NQR_line_MHz": 0.912}, "Zr2": {"Vzz_1e21_V_per_m2": 4.75, "asymmetry": 0.0, "isotope": "91Zr", "quadrupole_coupling_size_MHz": 20.2, "highest_NQR_line_MHz": 6.06}, "Rh": {"Vzz_1e21_V_per_m2": -4.42, "asymmetry": 0.0}}}, "structure": {"cell": {"a": 3.294, "c": 11.772}, "sites": [["Mg", "1a", 0, 0, 0], ["Zr", "2g", 0, 0, 0.361], ["Zr", "2h", 0.5, 0.5, 0.1852], ["Rh", "1d", 0.5, 0.5, 0.5]], "relaxed_in": "r²SCAN", "starting_structure": "a calculated one from the Open Quantum Materials Database"}, "ground_state": {"method": "r²SCAN", "program": "dft", "energy_above_hull_meV_per_atom": 12, "magnetic_order": "none"}, "notes_on_the_results": {"notes": ["At Zr1, Zr2 and Rh, a coarser mesh of k-points may change the gradient by up to a quarter, or by 0.04 × 10²¹ V/m² where it is small."]}, "run_times": {"this_property": ["r²SCAN single point with electric field gradients (6 atoms, 3,240 k-points): 15 s on 16 vCPUs (AMD EPYC).", "r²SCAN single point with electric field gradients (6 atoms, 1,452 k-points): 22 s on 4 vCPUs (AMD EPYC).", "Together these used 5.5 vCPU-minutes."]}}